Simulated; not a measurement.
{"formula": "MnPt3", "space_group": "I4/mmm", "property": "Bader charges", "method": {"name": "r²SCAN, with Bader's analysis of the density", "program": "our DFT code", "known_error": "In our tests on over 100 crystals, our DFT code's and VASP's mean charges of an element differed by 0.01 e in the median, and by about 0.3 e at most, in perchlorates, where our DFT code's match a calculation with all the electrons."}, "notes": ["A Bader charge is not an oxidation state: in a salt it's usually smaller, and in an alloy it also counts how the atoms share the space.", "Our own script averages the atoms' charges, and gives any maximum of the density on a bond between two like atoms of a non-metal or metalloid to those atoms.", "Electrons between the atoms, as in an electride, count as an atom's unless the density has a maximum there.", "The values leave out spin–orbit coupling.", "The remaining notes are on the crystal's structure and ground state.", "r²SCAN can give a metal moments that are too large, or that the real one lacks, and can choose the wrong order."], "values": {"mean_charges_e": {"Mn": 1.12, "Pt": -0.37}, "mean_basin_volumes_Å3": {"Mn": 9.6, "Pt": 16.8}}, "structure": {"cell": {"a": 3.916, "c": 15.664}, "sites": [["Mn", "4e", 0, 0, 0.1251], ["Pt", "4c", 0, 0.5, 0], ["Pt", "4d", 0, 0.5, 0.25], ["Pt", "4e", 0, 0, 0.3758]], "relaxed_in": "r²SCAN", "starting_structure": "a calculated one from the Alexandria database"}, "ground_state": {"method": "r²SCAN", "program": "our DFT code", "energy_above_hull_meV_per_atom": 22, "magnetic_order": "antiferromagnetic"}, "notes_on_the_results": {"notes": ["The remaining notes are on the crystal's structure and ground state.", "The crystal lies 22 meV per atom above another structure of this formula, a measured one (COD 1523341) in space group Pm-3m."]}, "run_times": {"this_property": ["Our DFT code, r²SCAN single point with Bader charges (16 atoms, 392 k-points, spin-polarised): 40 s on 16 vCPUs (AMD EPYC)."]}}